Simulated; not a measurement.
{"material": "Rh(111) on Sr-ended SrHfO₃(010) (orthorhombic perovskite structure)", "family": "metal films on oxides and halides", "design": {"metal": "Rh(111)", "substrate": "SrHfO3(010):Sr"}, "interface": "Rh(111) on Sr-ended SrHfO₃(010) (orthorhombic perovskite structure)", "metal_structure": "fcc", "model": "A clean film on a clean face, at 0 K. It is strained to a common cell with at least six of its atoms to a layer, and never to a smaller one or a multiple of that, even where the two lattices match, so it usually meets the face at many different sites. The work of adhesion is the work to part them, or twice the metal's surface energy if that is less. The contact angle follows from it by the Young–Dupré equation.", "method": "r²SCAN+rVV10 with PAW at 450 eV, in the DFT code. The learned potential PET-MAD searched for the face's reconstruction and the film's placing, and DFT relaxed the lowest that it found, with the ceramic's lower half held and the film's outer layers rigid. There is no dipole correction. Each material's crystal and surface energy, and an insulator's band edges, were calculated once beforehand, and aren't among this design's timed runs.", "check_against_measurements": {"summary": "The work of adhesion was compared with published wetting, mostly read at second hand (Harding 1970, Ogino 1973, Li 1992, Gladkikh 2015, and others). Nearly all is of liquid drops, whose works were divided by 0.78, the median ratio of the liquids' measured tensions to the calculated surface energies. On 46 pairs, changes were 0.73 J/m² off, against 0.84 for predicting none, but changes of substrate alone were no better than predicting none, and Fe, Co and Ni on silica came out about 1 J/m² too low. So the least change is supported only for a change of metal. A single contact angle, fitted to all pairs, does better, at 0.60. Pairs that reacted in the laboratory were left out, though some are allowed here, such as Ti on MgO. The angle was not scored, and the height and the barrier are unchecked. Three pairs that were found later, on Y₂O₃ and BaTiO₃, were missed by 0.4 to 0.6 J/m², and leave those figures nearly as they are. Only 16 of the listed crystals were compared, so the rest are unchecked, as are films of Sb, Bi and compounds.", "properties": {"work of adhesion": {"bar": "missed, with an error in a change of 0.73 J/m² where at most 0.45 was allowed, and 73% of signs right where 80% were needed", "least_change_taken_as_resolved": "0.8 J/m²"}}, "failed": {"a work of adhesion's change between two substrates": "an error in a change of 0.68 J/m², against a bar of 0.45 and 0.60 for predicting no change"}}, "known_limit": "The work to part is the strained film's, while the metal's surface energy is the unstrained one. The contact angle, the cap on the work of adhesion and any interface energy therefore mix the two, and may be biased where the strain changes the film's area by over 5%, as it does in this cell. The size of that bias wasn't calculated.", "warnings": ["This face's ending names its highest atoms, or an ionic crystal's highest cation, which needn't make up its whole outer plane."], "work_of_adhesion_J_per_m2": 1.15, "work_to_part_J_per_m2": 1.15, "work_to_part_before_sides_relax_J_per_m2": 1.53, "work_to_part_by_PET_MAD_J_per_m2": 0.87, "contact_angle_degrees": 125, "metal_surface_energy_J_per_m2": 2.67, "ceramic_surface_energy_mean_of_both_faces_J_per_m2": 1.52, "first_layer_above_highest_ceramic_atom_angstrom": 2.31, "first_layer_to_nearest_ceramic_atom": {"Rh–Sr": {"least_angstrom": 2.77, "mean_angstrom": 3.1}, "Rh–O": {"least_angstrom": 2.22, "mean_angstrom": 2.88}, "Rh–Hf": {"least_angstrom": 4.22, "mean_angstrom": 4.67}}, "in_the_top_angstrom_of_a_cell_of_the_bare_face": "2 O and 2 Sr", "area_angstrom2": 99.8, "film_principal_strains": [0.0549, 0.0148], "angle_as_laid_between_film_shortest_in_plane_bond_and_face_shortest_repeat_degrees": 15.9, "k_mesh": [3, 2, 1], "electron_barrier_with_HSE06_edges_eV": 2.77, "ceramic_HSE06_gap_on_its_mesh_eV": 5.88, "barrier_range_over_the_middle_atoms_eV": 0.8, "barrier_definition": "The bulk's HSE06 conduction edge, lined up on the electrostatic potential at the slab's middle atoms, less the slab's r²SCAN+rVV10 Fermi level. The range is the span of those atoms' line-ups. That span is between single sites of a thin, relaxed slab, and isn't the mean's error. In 173 test designs the innermost atoms alone moved the mean by at most about 0.25 eV.", "bulk_HSE06_and_r2SCAN_edges_seconds_on_16_CPUs": 79, "crystals": ["SrHfO₃ is indexed in Pnma, with a = 5.781 Å, b = 8.139 Å, c = 5.754 Å, as DFT relaxed it. It started from the Materials Project's entry mp-3378, which PET-MAD relaxed first."], "structure_relaxed_by_PET_MAD": {"cell_angstrom": [[5.754, 5.781, 0.0], [-11.507, 5.781, 0.0], [0.0, 0.0, 26.143]], "elements": ["Sr", "Sr", "Sr", "Sr", "Sr", "Sr", "O", "O", "O", "O", "O", "O", "O", "O", "O", "O", "O", "O", "Hf", "Hf", "Hf", "Hf", "Hf", "Hf", "O", "O", "O", "O", "O", "O", "Sr", "Sr", "Sr", "Sr", "Sr", "Sr", "O", "O", "O", "O", "O", "O", "O", "O", "O", "O", "O", "O", "Hf", "Hf", "Hf", "Hf", "Hf", "Hf", "O", "O", "O", "O", "O", "O", "Rh", "Rh", "Rh", "Rh", "Rh", "Rh", "Rh", "Rh", "Rh", "Rh", "Rh", "Rh", "Rh", "Rh", "Rh", "Rh", "Rh", "Rh", "Rh", "Rh", "Rh", "Rh", "Rh", "Rh", "Rh", "Rh", "Rh", "Rh", "Rh", "Rh", "Rh", "Rh", "Rh", "Rh", "Rh", "Rh", "Rh", "Rh", "Rh", "Rh", "Rh", "Rh", "Rh", "Rh", "Rh", "Rh", "Rh", "Rh", "Rh", "Rh", "Rh", "Rh", "Rh", "Rh", "Rh", "Rh", "Rh", "Rh", "Rh", "Rh"], "positions_angstrom": [[0.024, 5.829, 11.615], [-5.846, 5.894, 11.632], [-0.076, 0.092, 11.599], [-2.927, 2.958, 11.606], [-2.789, 8.706, 11.621], [2.973, 2.969, 11.618], [-0.449, 2.851, 11.833], [-0.202, 8.377, 11.834], [-5.891, 8.741, 11.864], [-2.444, 5.728, 11.836], [-8.466, 5.581, 11.867], [3.07, 6.011, 11.832], [1.612, 7.4, 9.858], [-4.156, 7.365, 10.017], [1.587, 1.599, 10.067], [-4.486, 4.493, 10.062], [-4.513, 10.303, 9.906], [1.316, 4.451, 10.031], [-2.869, 5.761, 9.828], [-8.668, 5.762, 9.832], [2.867, 5.797, 9.802], [-5.748, 2.86, 9.805], [-5.719, 8.676, 9.821], [-0.013, 2.879, 9.827], [-1.246, 1.252, 9.482], [-1.296, 7.067, 9.474], [-7.052, 7.077, 9.635], [-1.598, 4.168, 9.479], [-7.347, 4.173, 9.578], [4.148, 4.168, 9.608], [-2.844, 2.738, 7.725], [-2.844, 8.519, 7.725], [-8.598, 8.519, 7.725], [-0.032, 5.629, 7.725], [-5.786, 5.629, 7.725], [-5.786, 11.41, 7.725], [2.471, 5.868, 7.725], [-3.282, 5.868, 7.725], [-9.036, 5.868, 7.725], [-5.348, 2.977, 7.725], [-5.348, 8.758, 7.725], [0.405, 2.977, 7.725], [-1.515, 4.258, 6.043], [-7.269, 4.258, 6.043], [-7.269, 10.039, 6.043], [-1.362, 1.368, 6.042], [-1.362, 7.149, 6.042], [-7.115, 7.149, 6.042], [-5.697, 2.867, 5.801], [-5.697, 8.648, 5.801], [0.056, 2.867, 5.801], [-2.933, 5.758, 5.801], [-8.687, 5.758, 5.801], [2.821, 5.758, 5.801], [-4.426, 4.439, 5.5], [-4.426, 10.22, 5.5], [1.328, 4.439, 5.5], [1.549, 7.33, 5.503], [-4.205, 7.33, 5.503], [-9.958, 7.33, 5.503], [-2.626, 8.387, 14.368], [-0.694, 10.316, 14.308], [-3.3, 11.122, 14.022], [-6.051, 11.863, 14.366], [-8.68, 12.462, 14.04], [0.023, 7.771, 14.068], [1.229, 12.27, 14.294], [-1.455, 13.012, 14.311], [-4.117, 13.731, 14.288], [-6.655, 14.51, 14.014], [1.9, 9.642, 14.285], [-5.363, 9.112, 14.011], [-7.931, 9.926, 14.319], [-4.797, 16.375, 14.282], [3.766, 11.521, 14.032], [-1.399, 7.151, 16.289], [0.445, 9.145, 16.369], [-2.253, 9.964, 16.375], [-4.828, 10.621, 16.238], [-7.635, 11.509, 16.386], [-10.298, 12.312, 16.234], [2.395, 11.104, 16.363], [-0.299, 11.846, 16.378], [-3.017, 12.608, 16.351], [-5.717, 13.458, 16.371], [-8.329, 14.132, 16.203], [-4.192, 8.036, 16.371], [-1.065, 14.574, 16.358], [-3.741, 15.302, 16.392], [-6.502, 16.104, 16.246], [-0.332, 6.097, 18.455], [1.586, 8.024, 18.455], [-1.099, 8.794, 18.455], [-3.784, 9.565, 18.455], [-6.47, 10.336, 18.455], [-9.154, 11.107, 18.455], [3.504, 9.951, 18.455], [0.819, 10.722, 18.455], [-1.866, 11.492, 18.455], [-4.552, 12.263, 18.455], [-7.237, 13.034, 18.455], [2.736, 12.648, 18.455], [0.051, 13.419, 18.455], [-2.634, 14.19, 18.455], [-5.319, 14.961, 18.455], [-2.634, 8.409, 20.643], [-0.716, 10.336, 20.643], [-3.401, 11.107, 20.643], [-6.086, 11.878, 20.643], [-8.771, 12.649, 20.643], [0.051, 7.638, 20.643], [1.202, 12.263, 20.643], [-1.483, 13.034, 20.643], [-4.168, 13.805, 20.643], [-6.853, 14.576, 20.643], [1.969, 9.565, 20.643], [-5.319, 9.18, 20.643], [-8.004, 9.951, 20.643], [-4.935, 16.503, 20.643], [3.887, 11.492, 20.643]]}, "structure_relaxed_by_DFT": {"cell_angstrom": [[5.754, 5.781, 0.0], [-11.507, 5.781, 0.0], [0.0, 0.0, 26.143]], "elements": ["Sr", "Sr", "Sr", "Sr", "Sr", "Sr", "O", "O", "O", "O", "O", "O", "O", "O", "O", "O", "O", "O", "Hf", "Hf", "Hf", "Hf", "Hf", "Hf", "O", "O", "O", "O", "O", "O", "Sr", "Sr", "Sr", "Sr", "Sr", "Sr", "O", "O", "O", "O", "O", "O", "O", "O", "O", "O", "O", "O", "Hf", "Hf", "Hf", "Hf", "Hf", "Hf", "O", "O", "O", "O", "O", "O", "Rh", "Rh", "Rh", "Rh", "Rh", "Rh", "Rh", "Rh", "Rh", "Rh", "Rh", "Rh", "Rh", "Rh", "Rh", "Rh", "Rh", "Rh", "Rh", "Rh", "Rh", "Rh", "Rh", "Rh", "Rh", "Rh", "Rh", "Rh", "Rh", "Rh", "Rh", "Rh", "Rh", "Rh", "Rh", "Rh", "Rh", "Rh", "Rh", "Rh", "Rh", "Rh", "Rh", "Rh", "Rh", "Rh", "Rh", "Rh", "Rh", "Rh", "Rh", "Rh", "Rh", "Rh", "Rh", "Rh", "Rh", "Rh", "Rh", "Rh"], "positions_angstrom": [[0.028, 5.842, 11.587], [-5.844, 5.889, 11.589], [-0.063, 0.069, 11.558], [-2.915, 2.957, 11.591], [-2.796, 8.73, 11.575], [2.968, 2.975, 11.569], [-0.456, 2.854, 11.817], [-0.215, 8.38, 11.82], [-5.9, 8.779, 11.849], [-2.424, 5.714, 11.818], [-8.479, 5.576, 11.849], [3.083, 6.034, 11.82], [1.594, 7.384, 9.86], [-4.185, 7.341, 10.026], [1.571, 1.587, 10.058], [-4.47, 4.482, 10.064], [-4.478, 10.277, 9.892], [1.34, 4.438, 10.031], [-2.865, 5.762, 9.816], [-8.668, 5.77, 9.805], [2.87, 5.806, 9.785], [-5.741, 2.866, 9.789], [-5.717, 8.68, 9.799], [-0.014, 2.886, 9.813], [-1.259, 1.272, 9.474], [-1.322, 7.098, 9.476], [-7.077, 7.108, 9.639], [-1.582, 4.184, 9.471], [-7.316, 4.209, 9.573], [4.173, 4.195, 9.599], [-2.844, 2.738, 7.725], [-2.844, 8.519, 7.725], [-8.598, 8.519, 7.725], [-0.032, 5.629, 7.725], [-5.786, 5.629, 7.725], [-5.786, 11.41, 7.725], [2.471, 5.868, 7.725], [-3.282, 5.868, 7.725], [-9.036, 5.868, 7.725], [-5.348, 2.977, 7.725], [-5.348, 8.758, 7.725], [0.405, 2.977, 7.725], [-1.515, 4.258, 6.043], [-7.269, 4.258, 6.043], [-7.269, 10.039, 6.043], [-1.362, 1.368, 6.042], [-1.362, 7.149, 6.042], [-7.115, 7.149, 6.042], [-5.697, 2.867, 5.801], [-5.697, 8.648, 5.801], [0.056, 2.867, 5.801], [-2.933, 5.758, 5.801], [-8.687, 5.758, 5.801], [2.821, 5.758, 5.801], [-4.426, 4.439, 5.5], [-4.426, 10.22, 5.5], [1.328, 4.439, 5.5], [1.549, 7.33, 5.503], [-4.205, 7.33, 5.503], [-9.958, 7.33, 5.503], [-2.612, 8.358, 14.314], [-0.694, 10.294, 14.25], [-3.295, 11.115, 13.994], [-6.05, 11.857, 14.312], [-8.687, 12.455, 13.998], [0.025, 7.758, 14.028], [1.241, 12.257, 14.246], [-1.463, 13.014, 14.252], [-4.12, 13.728, 14.24], [-6.649, 14.51, 13.994], [1.901, 9.628, 14.25], [-5.355, 9.099, 13.983], [-7.934, 9.928, 14.264], [-4.811, 16.382, 14.247], [3.778, 11.492, 14.005], [-1.415, 7.164, 16.271], [0.455, 9.134, 16.335], [-2.256, 9.956, 16.322], [-4.852, 10.64, 16.222], [-7.63, 11.501, 16.342], [-10.297, 12.292, 16.212], [2.396, 11.083, 16.33], [-0.305, 11.84, 16.34], [-3.004, 12.601, 16.309], [-5.71, 13.44, 16.332], [-8.332, 14.126, 16.195], [-4.197, 8.039, 16.316], [-1.066, 14.559, 16.317], [-3.74, 15.3, 16.357], [-6.497, 16.098, 16.219], [-0.331, 6.09, 18.396], [1.586, 8.017, 18.396], [-1.098, 8.787, 18.396], [-3.784, 9.558, 18.396], [-6.469, 10.329, 18.396], [-9.154, 11.1, 18.396], [3.504, 9.944, 18.396], [0.819, 10.714, 18.396], [-1.866, 11.485, 18.396], [-4.551, 12.256, 18.396], [-7.236, 13.027, 18.396], [2.737, 12.641, 18.396], [0.052, 13.412, 18.396], [-2.633, 14.183, 18.396], [-5.318, 14.954, 18.396], [-2.633, 8.402, 20.583], [-0.715, 10.329, 20.583], [-3.4, 11.1, 20.583], [-6.085, 11.871, 20.583], [-8.77, 12.642, 20.583], [0.052, 7.631, 20.583], [1.203, 12.256, 20.583], [-1.482, 13.027, 20.583], [-4.167, 13.798, 20.583], [-6.852, 14.568, 20.583], [1.97, 9.558, 20.583], [-5.318, 9.173, 20.583], [-8.003, 9.944, 20.583], [-4.934, 16.496, 20.583], [3.888, 11.485, 20.583]]}, "run_times": ["search of a film's placings with PET-MAD (120 atoms): 107 s on 16 vCPUs (AMD EPYC).", "r²SCAN+rVV10 relaxation of a slab, 5 runs (60 to 120 atoms): 71 to 402 s each on 16 vCPUs (AMD EPYC).", "r²SCAN+rVV10 levels of a slab (120 atoms): 103 s on 16 vCPUs (AMD EPYC)."]}